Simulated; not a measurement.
{"formula": "MnSnOCl2", "space_group": "Cmcm", "property": "band gap", "method": {"name": "HSE06, without phonons or spin–orbit coupling, but for the values that name the coupling", "program": "dft", "known_error": "We have no test on such magnets, and in our tests on 44 magnetic insulators of 3d metals HSE06 missed the measured gap by 0.7 eV on average."}, "notes": ["Whether the gap is direct is judged in the zone of the magnetic cell, which is twice as large as the crystal's primitive cell and folds its bands.", "Excitations within a partly filled d shell can absorb light far below this gap.", "That is with the moments along c, and is only an estimate, since a magnet's band edges may be other states in the two methods.", "The remaining notes are on the crystal's structure and ground state.", "r²SCAN+U+rVV10 can choose the wrong magnetic order, or give one to a crystal that really has none."], "structure": {"cell": {"a": 3.485, "b": 13.85, "c": 8.502}, "sites": [["Mn", "4a", 0, 0, 0], ["Sn", "4c", 0, 0.336, 0.25], ["O", "4c", 0, 0.9335, 0.25], ["Cl", "8f", 0, 0.3774, 0.5649]], "relaxed_in": "r²SCAN+U+rVV10 (U = 1.7 eV on Mn)", "starting_structure": "a calculated one from the Alexandria database"}, "values": {"band_gap_eV": 3.65, "gap_type": "indirect", "least_direct_gap_eV": 3.83, "band_gap_with_spin_orbit_eV": 3.63, "sizes_of_the_largest_moments_within_atomic_spheres_μB": {"Mn": 4.35}}, "ground_state": {"method": "r²SCAN+U+rVV10", "program": "dft", "energy_above_hull_meV_per_atom": 110, "band_gap_eV": 3.06, "band_gap_with_spin_orbit_eV": 3.04, "magnetic_order": "antiferromagnetic"}, "notes_on_the_results": {"notes": ["The gap with spin–orbit coupling is HSE06's, less the 0.02 eV that the coupling takes from the gap in r²SCAN+U+rVV10 on this structure."]}, "run_times": {"this_property": ["HSE06 single point with band energies (20 atoms, 20 k-points, bands at 7 k-points, spin-polarised): 66 s on 16 vCPUs (Intel Xeon)."]}}